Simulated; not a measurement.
{"formula": "CaIrAuGa2", "space_group": "P4/nmm", "property": "orbital make-up of the electronic states", "method": {"name": "r²SCAN, with Löwdin's projections of the states", "program": "our DFT code", "known_error": "In our tests on 61 crystals, our DFT code and VASP agreed within 0.05 eV on a centre and 1 point on a share nine times in ten, but another choice of orbitals often changes a share by 10 to 60% of itself, and typically moves a centre by 0.1 eV, or by 0.3 for an early metal's d and 0.7 for a metal's p."}, "notes": ["Our DFT code projects the states on free atoms' orbitals, made orthogonal by Löwdin's method, and our own script averages over energy, so counts and shares are approximate.", "A shell's centre is the mean energy of the middle 80% of its filled states, over all its element's atoms, and its marks are the means around their 10% and 90% points. Its count includes its share of the bonds, so a formally empty shell has one too.", "Energies are from the Fermi level, and states are counted down to −12 eV, or −17 for Ga 4s and Ga 4p. A shell may have gaps between its marks, so its centre is a mean and needn't be a level. Weight in a distant band can pull a mark far out, and the centre too.", "Densities of states are of both spins, and are converged to about 5%, except beside narrow peaks and in dips. Those at the Fermi level are averaged over about 0.1 eV, so beside a steep edge they take in its tail.", "The rest of the states lies in shells that aren't named, such as most elements' outer s, or in no orbital, as between the atoms. Most metals' empty p shells aren't projected on, so their neighbours' counts and shares take in part of that weight.", "The empty d shell of Ca is projected on for the shares, and not for the counts.", "The d shell of Ca is wide enough to take in part of the neighbours' states, so its weight at the Fermi level can be too high.", "These states are calculated without spin–orbit coupling, which would split Au 5d and Ir 5d."], "values": {"filled_shells": {"Ir 5d": {"electrons_per_atom": 8.3, "centre_eV": -2.56, "lower_mark_eV": -4.4, "upper_mark_eV": -1.2}, "Au 5d": {"electrons_per_atom": 9.6, "centre_eV": -5.1, "lower_mark_eV": -6.5, "upper_mark_eV": -3.7}, "Ga 4s": {"electrons_per_atom": 1.3, "centre_eV": -6.86, "lower_mark_eV": -9.1, "upper_mark_eV": -2.1}, "Ga 4p": {"electrons_per_atom": 2.4, "centre_eV": -3.42, "lower_mark_eV": -6.9, "upper_mark_eV": -0.5}}, "states_at_the_fermi_level_per_eV_per_atom": 0.44, "mean_states_per_eV_per_atom_in_ranges_from_the_fermi_level": {"−1.5 to 0 eV": 0.39, "−0.3 to 0 eV": 0.42, "0 to 0.3 eV": 0.45, "0 to 1.5 eV": 0.43}, "shares_at_the_fermi_level_percent": {"Ga 4p": 40, "Ir 5d": 22, "Ca 3d": 14, "Ga 4s": 8, "Au 5d": 5, "the rest": 11}, "states_at_the_fermi_level_per_eV_per_atom_of_its_element": {"Ca 3d": 0.32, "Ir 5d": 0.5, "Au 5d": 0.12, "Ga 4s": 0.084, "Ga 4p": 0.44}}, "structure": {"origin_choice": 2, "cell": {"a": 4.354, "c": 10.176}, "sites": [["Ca", "2c", 0.25, 0.25, 0.2584], ["Ir", "2c", 0.25, 0.25, 0.6233], ["Au", "2a", 0.75, 0.25, 0], ["Ga", "2b", 0.75, 0.25, 0.5], ["Ga", "2c", 0.25, 0.25, 0.8597]], "relaxed_in": "r²SCAN", "starting_structure": "a calculated one from the Open Quantum Materials Database"}, "ground_state": {"method": "r²SCAN", "program": "our DFT code", "energy_above_hull_meV_per_atom": 44, "magnetic_order": "none"}, "notes_on_the_results": {"notes": ["Within 1.5 eV of the Fermi level the density of states, per eV and atom and averaged over about 0.1 eV, is highest (0.50) at +0.55 eV. Within 1.5 eV of the Fermi level it is lowest (0.29) at −1.30 eV."]}, "run_times": {"this_property": ["Our DFT code, r²SCAN single point with density of states, 2 runs (10 atoms, 256 k-points, 1,575-point k-mesh for the density of states): 11 to 13 s each on 16 vCPUs (AMD EPYC).", "Of these, the runs added for the analysis of the shells (methods run: r²SCAN) used 2.9 vCPU-minutes.", "Of these, the runs added for the analysis of the Fermi level (methods run: r²SCAN) used 3.5 vCPU-minutes.", "A calculation may also rest on runs that weren't added for it."]}}